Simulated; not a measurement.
{"formula": "TmAcWO6", "space_group": "P312", "property": "point defect", "of": {"defect": "W vacancy"}, "method": {"name": "r²SCAN supercell at one k-point, searched from several starting structures in PBEsol, corrected for its size, and set against HSE06's band edges", "program": "VASP 6.6.1, with our DFT code for the band edges and the permittivity, and pydefect 0.10.1 for the correction", "known_error": "This sort of defect wasn't checked systematically, but donors' levels deeper than 0.1 eV were 0.4 eV from measured ones on average, and anion vacancies' 0.6 eV; formation energies were 0.5 eV off for Schottky and Frenkel pairs, nearly all in halides, and a like calculation of neutral oxygen vacancies was 0.8 eV off."}, "notes": ["Charges from +4 to −6 were calculated, in a supercell of 54 atoms whose images lie 9.5 Å apart. There, at one mean-value k-point, away from Γ, VASP relaxed 76 defect structures with PBEsol, and then, with r²SCAN, the best at each charge that the defect held. A relaxation stops, often at its first step in the second functional, once it is predicted to gain under 4 meV more in the first or 8 meV in the second, and that gain is counted. One that runs out of steps may have up to 50 meV left. The size correction (after Kumagai and Oba) uses a static permittivity of 22 to 23 by axis.", "Each charge's spin was chosen at a k-point that splits degenerate levels, and in PBEsol unless another came close there, so a higher one may be the true one. Only the nearest neighbours are listed, so longer bonds may be left out.", "The remaining notes are on the crystal's structure and ground state.", "Tm is calculated as trivalent, with its 4f electrons held in the core, so their moment and levels are left out. Its PAW file is pslibrary's, regenerated with an added f projector that was set by agreement with VASP.", "Tm's empty 4f level may really lie below the conduction band, and narrow the gap.", "The gap in r²SCAN is usually too narrow, unless a real 4f level lies inside it.", "With spin–orbit coupling a gap in r²SCAN is usually too narrow, so it needn't be nearer the real one than the gap without.", "The ground state's values with spin–orbit coupling are our DFT code's without it, plus the changes that VASP finds in r²SCAN, since our DFT code can't add it with our PAW files that hold 4f electrons in the core."], "caution": "Some of these results are doubtful; see the notes after them.", "structure": {"cell": {"a": 5.498, "c": 5.224}, "sites": [["Tm", "1a", 0, 0, 0], ["Ac", "1d", "1/3", "2/3", 0.5], ["W", "1e", "2/3", "1/3", 0], ["O", "6l", 0.3692, 0.0546, 0.7906]], "relaxed_in": "r²SCAN", "starting_structure": "a calculated one from the Alexandria database"}, "values": {"stable_charges": null, "transition_levels": null}, "ground_state": {"method": "r²SCAN", "program": "our DFT code", "energy_above_hull_meV_per_atom": 65, "magnetic_order_without_4f_moments": "none"}, "notes_on_the_results": {"notes": ["The band edges are HSE06's, by our DFT code, 4.7 eV apart. Aligned by the mean electrostatic potential, HSE06's valence-band top lies 0.70 eV below r²SCAN's, and its conduction-band bottom 0.42 eV above r²SCAN's, whose gap is 3.56 eV with the supercell's settings. These values leave out spin–orbit coupling, which narrows the ground state's gap by 0.13 eV. The 4f electrons of Tm are held in the core, so any band edge, level or trapping that they would bring is left out. Unless it is said below, a deep level stays put while those edges move, so its depth changes by that edge's shift.", "The defect's levels aren't settled, since at a charge of −6 the whole cell rearranged. Started from the same rearrangement, the perfect supercell gains nothing that matters in PBEsol, so the rearrangement is the defect's own, and reaches too far for this cell.", "The study goes on without counting those runs of the defect, so none of the numbers below is settled. That leaves no calculated state at a charge of −6, though one there may be stable. It may lie far lower, so any formation energy below may be far too high, and any charge beyond those that were calculated is a guess. As the Fermi level rises through the gap, the defect's charge goes from +4 to +3, then +2, then +1, then 0, then −4, then −5. (+4/+3) lies 0.35 eV above the valence-band top and 4.33 eV below the conduction-band bottom. (+3/+2) lies 1.23 eV above the valence-band top and 3.45 eV below the conduction-band bottom. (+2/+1) lies 1.56 eV above the valence-band top and 3.12 eV below the conduction-band bottom. (+1/0) lies 1.68 eV above the valence-band top and 3.00 eV below the conduction-band bottom. (0/−4) lies 2.23 eV above the valence-band top and 2.44 eV below the conduction-band bottom. It takes more than one electron at once (negative U), and there the charge −1 lies 1.14 eV higher, −2 lies 0.37 eV higher and −3 lies 0.22 eV higher. (−4/−5) lies 3.95 eV above the valence-band top and 0.73 eV below the conduction-band bottom.", "At a charge of −5, with one unpaired electron and 87% of the atoms' spin on two O, one O atom nearby moves 1.2 Å away from the site, and then has 1 Tm at 2.11 Å and 2 Ac at 2.36 to 2.63 Å, while 5 other O atoms move 0.7 to 1.2 Å. At a charge of −4, one O atom nearby moves 1.5 Å, and then has 1 O at 1.50 Å, while 6 other O atoms move 0.8 to 1.3 Å. At a charge of 0, one O atom nearby moves 2.7 Å, into the empty site, and then has 1 O at 1.50 Å, while 2 other O atoms move 2.7 Å, and 6 atoms have between them formed 3 O–O bonds of 1.50 Å. At a charge of +1, with one unpaired electron and 77% of the atoms' spin on three O, one O atom nearby moves 2.7 Å, into the empty site, and then has 1 O at 1.47 Å, while 2 other O atoms move 2.5 to 2.6 Å, and 6 atoms have between them formed 3 O–O bonds of 1.41 to 1.47 Å. At a charge of +2, with two unpaired electrons and 95% of the atoms' spin on six O, its 6 nearest O (at first 1.93 Å away) move about 0.1 Å inwards, and 6 atoms have between them formed 3 O–O bonds of 1.38 Å.", "Formation energy, not settled: 5.96 eV with the Fermi level in mid-gap (1.56 eV at the valence-band top and −4.13 eV at the conduction-band bottom), under the conditions of growth that favour the defect most, with a chemical potential, counted from the element at 0 K, of −7.17 eV for W, in equilibrium with O₂ gas at 1000 K and 1 bar, solid Ac₂WO₆ (structure by analogy) and solid Ac₂W₂O₉ (structure by analogy). Under the conditions that favour it least, it costs 7.17 eV more. Where the energy is below zero, the defect would form until it had moved the Fermi level. These energies put the crystal 65 meV per atom above its competing phases of other formulas, so it is taken as level with them, which narrows the chemical potentials' range or fixes them.", "At a charge of −3 the defect can capture an electron from the conduction-band bottom, which frees 2.66 eV. Its luminescence isn't settled, since its levels aren't, so these numbers are only for information. The atoms then move, by 5.4 amu^½ Å in mass-weighted distance, and give 1.49 eV to phonons, so the emission peaks at 1.17 eV. Of that relaxation, 0.40 eV is the correction for the cell's size, mostly for the ions' polarisation beyond it. The motion and its forces are only those within the cell. By the forces that set off that motion, the phonons' mean energy is 78 meV, and so the Huang–Rhys factor is 19. That makes the band 0.80 eV wide at half its height in the cold, and 0.84 eV at 300 K. The two states' parabolas cross 0.23 eV up, which is the classical barrier to capture without light. Any error in HSE06's gap passes into these energies. This capture is at the level (−3/−4), 2.02 eV above the valence-band top and 2.66 eV below the conduction-band bottom. That isn't among the levels above, since the state at a charge of −3 misses being stable by 0.22 eV where it comes nearest. In that state, with one unpaired electron and 86% of the atoms' spin on two O, one O atom nearby moves 1.4 Å, and then has 1 O at 1.36 Å, while 7 other O atoms move 0.8 to 1.3 Å.", "At a charge of −2, −3, −4 and −6 at least one starting structure didn't settle, or rearranged the whole cell, and is left out. At a charge of −4 or above, the vacancy's holes can bond the anions around it in many ways. So further starting structures brought those anions together, or moved one towards the empty site. The most promising new structures, if any, were also relaxed in r²SCAN, and count where it finds them clearly lower. A still lower one isn't ruled out. The spin isn't settled, since with three unpaired electrons the charge of +3 lies only about 0.01 eV higher than with one. At a charge of −5 the correction for the cell's size is 3.3 eV. It takes the charge as a point, and hasn't been tested here at so high a charge, so what rests on that state is less sure than usual.", "These further numbers aren't settled. A state at a charge of −6 isn't counted, since the whole cell rearranged. If it is counted, then by r²SCAN's own states, at +4, +3, +2, +1, 0, −1, −2, −3, −4, −5 and −6, (0/−6) lies 2.21 eV above the valence-band top. The formation energy in mid-gap is then 5.60 eV, under the conditions of growth that favour the defect most.", "The remaining notes are on the crystal's structure and ground state.", "The ground state's band edges weren't searched for again with spin–orbit coupling, so its gap with that may be too wide."]}, "run_times": {"this_property": ["Our DFT code, r²SCAN single point (9 atoms, 81 k-points): 8 s on 4 vCPUs (Intel Xeon).", "Our DFT code, HSE06 single point with band energies (9 atoms, 4×4×4 k-mesh, bands at 1 k-point): 1.9 min on 16 vCPUs (Intel Xeon).", "Our DFT code, r²SCAN single point with band energies (9 atoms, 150 k-points, bands at 4 k-points): 15 s on 4 vCPUs (Intel Xeon).", "Our DFT code, r²SCAN DFPT Γ-point phonons, permittivity and Born charges with their ground state (9 atoms, 81 k-points, 160-point k-mesh for the field's response in a reduced basis, 432-point k-mesh for the sum of the electric susceptibility): 3.6 min on 16 vCPUs (Intel Xeon).", "pydefect, finite-size charge corrections, 93 runs: 1 to 3 s each on 4 vCPUs, summing to 3.4 min.", "Its runs, timed or not, include those on the perfect crystal, and any on an element, but not those behind its hull of competing phases."]}}